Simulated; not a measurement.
{"formula": "ZnNiPtO4", "space_group": "Imma", "property": "relaxed structure and formation energy", "method": {"name": "r²SCAN+U (U = 2.4 eV on Ni)", "program": "our DFT code", "known_error": "On oxides and halides with a U in our tests, it missed measured formation enthalpies by 0.03 eV per atom and volumes by 1% on average. Its competing phases and elements may have used any of our builds. Put on one zero, their energies agreed within 0.13 meV per atom in nine of ten, but about one magnetic run in fifty ended in another state."}, "notes": ["A learned potential took the relaxation's first steps, and DFT finished it. No distortion of lower symmetry was looked for, except any that an order of spins or orbitals brings, so the crystal may be unstable against one.", "The values with spin–orbit coupling rest on a further run, with no atom moved and the spins started along c. All the others leave it out. In our tests on six compounds, our DFT code and VASP differed by 0.01 eV per atom on average in the coupling's effect on the formation energy.", "The hull is built from a list of measured and predicted phases of these elements, in the same method. Most of those were relaxed by a learned potential and then loosely by DFT, which in a few left the potential's cell as it was.", "The energies of the metals with a U, and of O₂, F₂ and Cl₂, each have a shift that is fitted to measured formation enthalpies.", "A label such as O1 counts that element's sites, in the structure's order.", "The formation energy is relative to hcp Zn, Ni's fitted energy, fcc Pt and O₂'s fitted energy.", "Our list of phases has no other structure of this formula, so none was compared.", "Its gap is called direct or indirect in the zone of the magnetic cell, which is twice as large as the crystal's primitive cell and folds its bands.", "In our tests on oxides of divalent Mn or Ni, the gap in r²SCAN with a U was mostly too narrow, by up to 1.8 eV.", "r²SCAN+U can choose the wrong magnetic order, or give one to a crystal that really has none."], "structure": {"cell": {"a": 5.863, "b": 6.121, "c": 8.557}, "sites": [["Zn", "4e", 0, 0.25, 0.6457], ["Ni", "4c", 0.25, 0.25, 0.25], ["Pt", "4a", 0, 0, 0], ["O", "8h", 0, 0.0196, 0.2359], ["O", "8i", 0.2276, 0.25, 0.0036]], "relaxed_in": "r²SCAN+U (U = 2.4 eV on Ni)", "before_relaxation": {"source": "a calculated one from the Alexandria database", "space_group": "Imma", "cell": {"a": 5.935, "b": 6.194, "c": 8.674}, "sites": [["Zn", "4e", 0, 0.25, 0.6475], ["Ni", "4c", 0.25, 0.25, 0.25], ["Pt", "4a", 0, 0, 0], ["O", "8h", 0, 0.0213, 0.2356], ["O", "8i", 0.2277, 0.25, 0.0044]]}}, "values": {"formation_energy_eV_per_atom": -1.199, "energy_above_hull_meV_per_atom": 0, "band_gap_eV": 1.02, "gap_is_direct": false, "least_direct_gap_eV": 1.04, "density_g_per_cm3": 8.29, "volume_Å3_per_atom": 10.97, "magnetic_order": "antiferromagnetic", "kind_of_order_is_decided_in_this_method": true, "net_moment_μB_per_formula_unit": 0.0, "formation_energy_with_spin_orbit_eV_per_atom": -1.212, "band_gap_with_spin_orbit_eV": 1.11, "dimensions_of_bonding": 3, "is_polar": false, "nearest_neighbours_Å": {"Zn–O": 1.94, "Pt–O": 2.02, "Ni–O": 2.04}, "neighbours": {"Zn": "4 O (2 at 1.94 and 2 at 2.05 Å) [ZnO₄ tetrahedron, angles 103 to 117°]", "Ni": "6 O (4 at 2.04 and 2 at 2.11 Å) [NiO₆ octahedron, angles 84 to 96°]", "Pt": "6 O (2 at 2.02 and 4 at 2.03 Å) [PtO₆ octahedron, angles 82 to 98°]", "O1": "1 Zn at 1.94 Å, 1 Pt at 2.02 Å and 2 Ni at 2.04 Å", "O2": "2 Pt at 2.03 Å, 1 Zn at 2.05 Å and 1 Ni at 2.11 Å"}, "shortest_distances_of_other_pairs_Å": {"Ni–Ni": 2.93, "Ni–Pt": 3.01, "Pt–Pt": 3.06, "Zn–Pt": 3.4, "Zn–Zn": 3.43, "Zn–Ni": 3.51}, "lowest_mixture_of_other_formulas": [{"formula": "Zn2PtO4", "space_group": "P4_322", "share_of_atoms": 0.5, "formation_energy_eV_per_atom": -1.317, "structure_is_by_analogy": true}, {"formula": "NiO", "space_group": "Fm-3m", "share_of_atoms": 0.286, "formation_energy_eV_per_atom": -1.234, "structure_is_from": "the Materials Project"}, {"formula": "PtO2", "space_group": "Pnnm", "share_of_atoms": 0.214, "formation_energy_eV_per_atom": -0.724, "structure_is_from": "the Materials Project"}], "energy_above_that_mixture_meV_per_atom": -33}, "notes_on_the_results": {"notes": ["Through its 4 O, Zn shares corners with 6 Ni and 6 Pt. Through its 6 O, Ni shares edges with 2 Ni and 4 Pt, and corners with 6 Zn. Through its 6 O, Pt shares edges with 4 Ni and 2 Pt, and corners with 6 Zn.", "The relaxed crystal is itself among the listed phases, one from Alexandria.", "Occupations of the d shells' natural orbitals, out of 1 for each spin, with U = 2.4 eV on Ni: Ni, majority 1.00 × 5 and minority 1.00 × 2, 0.99, 0.17, 0.13."]}, "run_times": {"relaxation_and_ground_state": ["The learned potential PET-OMat, first guess at the structure, which DFT may not use (14 atoms): 14 s on 4 vCPUs (Intel Xeon).", "Our DFT code, r²SCAN+U single point, 7 runs: from 8 s (14 atoms, 4×4×4 k-mesh, light settings) to 23 s (28 atoms, 36 k-points, spin-polarised, light settings) on 4 vCPUs (AMD EPYC), summing to 1.8 min.", "Our DFT code, r²SCAN+U single point, 6 runs (spin-polarised): from 12 s (28 atoms, 32 k-points, light settings) to 24 s (28 atoms, 144 k-points) on 16 vCPUs (AMD EPYC), summing to 92 s.", "Our DFT code, r²SCAN+U relaxation (14 atoms, 5×5×5 k-mesh, spin-polarised, 6 steps): 10 s on 16 vCPUs (AMD EPYC).", "Our DFT code, r²SCAN+U single point with band energies, 3 runs (28 atoms, spin-polarised): from 17 s (24 k-points, bands at 12 k-points) to 51 s (144 k-points, bands at 73 k-points) on 16 vCPUs (AMD EPYC), summing to 92 s.", "Our DFT code, r²SCAN+U+SOC single point with band energies (28 atoms, 24 k-points, bands at 12 k-points): 2.9 min on 16 vCPUs (AMD EPYC).", "Together these used 1.8 vCPU-hours."]}}